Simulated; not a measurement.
{"formula": "Fe2Pt", "space_group": "C2/m", "property": "plasma frequency and Fermi velocity", "method": {"name": "r²SCAN", "program": "The DFT code and BoltzTraP2 26.3.1", "known_error": "In our tests on 28 metals, its plasma frequencies missed the measured ones by 13% in the median and were mostly too high, most of all in the magnets Fe and FeSn, at 1.7 and 2.6 times the measured."}, "notes": ["BoltzTraP2 interpolated the bands from 1969 irreducible k-points. The sums over the Fermi surface are at 300 K, without spin–orbit coupling. The plasma frequency is Drude's, unscreened. All electrons are taken to have one mean free path λ, which isn't calculated. Correlations that make electrons heavier are left out.", "These are the figures of the magnetic order that is given, and can change much with that order.", "The remaining notes are on the crystal's structure and ground state.", "r²SCAN puts the magnetic metals Cr, Fe and Co too low in energy beside many of their compounds, so one that has been made can seem unstable, most of all where that element is among its competing phases.", "r²SCAN can give a metal moments that are too large, or that the real one lacks, and can choose the wrong order."], "caution": "The crystal's structure or ground state is in some doubt; see the notes after the results.", "values": {"plasma_frequency_eV": 5.69, "rms_fermi_velocity_1e5_m_per_s": 5.28, "resistivity_times_mean_free_path_1e-16_ohm_m2": 11.1, "lowest_plasma_frequency_eV": 5.56, "highest_plasma_frequency_eV": 5.81, "resistivity_times_mean_free_path_along_best_axis_1e-16_ohm_m2": 9.81, "resistivity_times_mean_free_path_along_worst_axis_1e-16_ohm_m2": 12.6, "spin_polarisation_of_current_percent": 68}, "structure": {"cell": {"a": 8.542, "b": 3.619, "c": 5.457, "beta": 107.37}, "sites": [["Fe", "2a", 0, 0, 0], ["Fe", "2c", 0, 0, 0.5], ["Fe", "4i", 0.3349, 0, 0.1695], ["Pt", "4i", 0.3376, 0, 0.6781]], "relaxed_in": "r²SCAN", "starting_structure": "a calculated one from the Alexandria database"}, "ground_state": {"method": "r²SCAN", "program": "dft", "energy_above_hull_meV_per_atom": 43, "magnetic_order": "ferromagnetic"}, "notes_on_the_results": {"notes": ["The plasma frequency is 5.81 eV normal to the bc plane, 5.68 along b and 5.56 along c, with a root mean square of 5.69.", "The resistivity times λ is 9.81 × 10⁻¹⁶ Ω m² along b, 11.2 normal to the bc plane and 12.6 along c, with a harmonic mean of 11.1.", "The mean plasma frequency is 5.20 eV for the majority spin and 2.29 eV for the minority spin, which add in squares. In these sums the two spins have 0.13 and 0.47 states per eV and atom, with root-mean-square velocities of 10.4 and 2.39 × 10⁵ m/s. With one relaxation time, the current's spin polarisation is 68%, in favour of the majority spin.", "The remaining notes are on the crystal's structure and ground state.", "The crystal's relaxation moved far from the starting structure.", "Another structure of this formula, one from Alexandria in space group I4_1/amd, lies 9 meV per atom below the crystal."]}, "run_times": {"this_property": ["r²SCAN single point with band energies, 9 runs (6 atoms, 1,323 k-points, spin-polarised): from 15 s (bands at 492 k-points) to 63 s (bands at 320 k-points) on 16 vCPUs, summing to 4.8 min.", "BoltzTraP2, band interpolation and Boltzmann transport, 3 runs (6 atoms): from 25 s (10 bands, 741 irreducible k-points) to 41 s (11 bands, 1,969 irreducible k-points) on 4 vCPUs (Intel Xeon), summing to 97 s.", "Together these used 83 vCPU-minutes."]}}